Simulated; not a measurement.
{"formula": "NiPd9Cu2", "space_group": "P4/mmm", "property": "magnetic ground state among collinear orders", "method": {"name": "r²SCAN", "program": "dft", "known_error": "On metals of V to Ni other than oxides and halides in our tests, it told rightly whether a magnet has a net moment or is an antiferromagnet in 82 of 96, made strong magnets' net moments 14% too large on average, and gave moments to 13 of 22 that have no magnetic order. Its competing phases and elements may have used any of our builds. Put on one zero, their energies agreed within 0.13 meV per atom in nine of ten, but about one magnetic run in fifty ended in another state."}, "notes": ["The moments are spins alone, and a site's is that within a sphere whose radius is about 0.4 of its atom's shortest bond.", "A label such as Pd1 counts that element's sites, in the structure's order.", "Plain r²SCAN's moments in the antiferromagnetic metals that we tested were about right where the measured ones are large, but 1 to 2 μB too high where those are about 2 μB or less. Plain r²SCAN also gives moments, small or large, to many metals that have no magnetic order."], "caution": "Some of these results are doubtful; see the notes after them.", "values": {"magnetic_order": "antiferromagnetic", "kind_of_order_is_decided_in_this_method": false, "net_moment_μB_per_formula_unit": 0.0, "site_moments_μB": {"Ni": [1.2, -1.2], "Pd1": [0.22, -0.22], "Pd3": [0.11, -0.11], "Pd4": [0.2, -0.2]}, "list_of_orders": [{"order": "parallel spins", "energy_meV_per_magnetic_atom": 0}, {"order": "spins opposed in none of the Ni–Ni pairs at 3.84 Å and half at 11.49 Å", "energy_meV_per_magnetic_atom": 13.1}, {"order": "the ground state's order (spins opposed in none of the Ni–Ni pairs at 3.84 Å and all at 11.49 Å)", "energy_meV_per_magnetic_atom": 18.4}, {"order": "spins opposed in half of the Ni–Ni pairs at 3.84 Å and all at 11.49 Å", "energy_meV_per_magnetic_atom": 57}, {"order": "spins opposed in all of the Ni–Ni pairs at 3.84 Å and all at 11.49 Å", "energy_meV_per_magnetic_atom": 64}]}, "structure": {"cell": {"a": 3.841, "c": 11.496}, "sites": [["Ni", "1a", 0, 0, 0], ["Pd", "1c", 0.5, 0.5, 0], ["Pd", "2e", 0, 0.5, 0.5], ["Pd", "2h", 0.5, 0.5, 0.3328], ["Pd", "4i", 0, 0.5, 0.1658], ["Cu", "2g", 0, 0, 0.3335]], "relaxed_in": "r²SCAN", "starting_structure": "a calculated one from the Alexandria database"}, "ground_state": {"method": "r²SCAN", "program": "dft", "energy_above_hull_meV_per_atom": 14}, "notes_on_the_results": {"notes": ["By their coarse meshes of k-points, the list's energies can be several meV off.", "The magnetic order is undecided, since the lowest states are too close to rank with confidence. One of them has a net moment of 2.9 μB per formula unit, and the values are for another. Spins are parallel out to 10.86 Å, and opposed in all of the Ni–Ni pairs at 11.50 Å and in none at 11.52 Å. The spins form alternating (001) layers, 11.5 Å apart.", "This is the lowest state found from ten collinear starts. The list's distances and energies, per Ni, are from rougher runs with fewer k-points, on the structure relaxed from parallel spins. With the two compared states relaxed and with the full k-points, this state lies 3.9 meV per Ni below parallel spins. The list leaves out further states, from +57 up.", "In its magnetic order, a distortion shifts atoms by up to 0.02 Å, which is averaged out in the structure that is given.", "The search for the ground state has two passes, and its times and messages cover both. That descent is used where it ends clearly lower. The competing phases had no such descent, so a magnetic one may have a lower state too, which would raise the crystal against it. Other runs, those with parallel spins too, may have ended in higher fillings of the orbitals with no warning, so the differences between the magnetic orders can be off either way.", "The filling of the orbitals can lower the symmetry, and so split sites and k-points that would be equivalent. The space group, polarity and names of k-points here are those of the structure with any slight distortion averaged out. To within 0.01 Å, the relaxed atoms themselves have the space group P2/m."]}}